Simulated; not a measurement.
{"formula": "BiSb3Te6", "space_group": "Cm", "property": "Seebeck coefficient against doping and temperature", "of": {"carriers": "electrons"}, "method": {"name": "Boltzmann equation at a constant relaxation time, on HSE06's bands with spin–orbit coupling, as our own script fitted them to its levels and r²SCAN's", "program": "The DFT code and BoltzTraP2 26.3.1", "known_error": "In our tests on five undoped semimetals at 300 K, it had the wrong sign in two, and missed the measured coefficients by 8 to 79 μV/K, while it gave another, Fe₂VAl, a false gap of about 1 eV. In later tests with the DFT code on ScAs and WSi₂, whose bands overlap by over 1 eV, it had the right signs, and missed their small coefficients by up to 7 μV/K. In our tests on 16 doped crystals with gaps under 1 eV in r²SCAN, it missed 66 measured coefficients by 20 μV/K in the median, and nine in ten by under 70. Our checks add no k-points between the lines that a note describes, so a value can occasionally be off by several times what they show, above all where many bands cross near an edge, as in a supercell."}, "notes": ["Each mass is that of one parabolic band with as many electrons and the same conductivity or Seebeck coefficient. Those are of the electrons alone, and count the undoped crystal's own among them.", "The values without an axis are for grains of all orientations side by side. In so low a symmetry the axes are the conductivity's principal ones, which are found anew at each doping and temperature.", "While one sign of carrier conducts, the coefficient depends on how the relaxation time changes with energy, and not on its length. The second set of values has scattering in proportion to the density of states, which in doped crystals missed measurements by more, nearly always falling short, and sometimes had the wrong sign.", "Doping only moves the Fermi level in the static crystal's bands, which is crude at 10²¹ per cm³. Phonon drag and polarons are left out, and whether the crystal can be so doped or so heated isn't calculated.", "The remaining notes are on the crystal's structure and ground state.", "The ground state's two gaps alone don't show whether spin–orbit coupling has inverted the bands.", "Without spin–orbit coupling, the gap in r²SCAN+rVV10 of a compound of Pb, Bi or Po can be far wider than the real one, as it is in PbTe and Bi₂Te₃.", "With spin–orbit coupling a gap in r²SCAN+rVV10 is usually too narrow, unless the bands are inverted, so it needn't be nearer the real one than the gap without."], "caution": "Some of these results are doubtful; see the notes after them.", "structure": {"cell": {"a": 20.88, "b": 4.313, "c": 7.473, "beta": 96.87}, "sites": [["Bi", "2a", 0, 0, 0], ["Sb", "2a", 0.1931, 0, 0.3981], ["Sb", "2a", 0.4961, 0, 0.5022], ["Sb", "2a", 0.6881, 0, 0.8981], ["Te", "2a", 0.095, 0, 0.6962], ["Te", "2a", 0.2715, 0, 0.0896], ["Te", "2a", 0.4147, 0, 0.7988], ["Te", "2a", 0.5965, 0, 0.2028], ["Te", "2a", 0.7718, 0, 0.5937], ["Te", "2a", 0.9153, 0, 0.3132]], "relaxed_in": "r²SCAN+rVV10", "starting_structure": "a calculated one from the Alexandria database"}, "values": {"net_doping_per_cm3": [1e+18, 1e+19, 1e+20, 1e+21], "seebeck_coefficient_microvolt_per_K": {"300 K": [-226, -164, -51, null], "600 K": [19, -114, -92, null], "900 K": [28, -13, -119, null]}, "seebeck_coefficient_with_scattering_by_density_of_states_microvolt_per_K": {"300 K": [-184, -69, -43, null], "600 K": [-100, -117, -57, null], "900 K": [-83, -91, -68, null]}, "seebeck_coefficient_by_axis_microvolt_per_K": {"best conducting": {"300 K": [-241, -164, -49, null], "600 K": [-13, -131, -89, null], "900 K": [4, -34, -119, null]}, "second": {"300 K": [-235, -164, -51, null], "600 K": [-5, -128, -93, null], "900 K": [3, -35, -115, null]}, "third": {"300 K": [-64, -154, -62, null], "600 K": [233, 66, -115, null], "900 K": [199, 160, -137, null]}}, "conductivity_over_relaxation_time_1e18_per_ohm_m_s": {"300 K": [0.28, 1.9, 13, null], "600 K": [1.9, 2.3, 12, null], "900 K": [5.1, 5.2, 11, null]}, "conductivity_over_relaxation_time_by_axis_1e18_per_ohm_m_s": {"best conducting": {"300 K": [0.39, 2.8, 18, null], "600 K": [2.5, 3.2, 16, null], "900 K": [6.7, 6.9, 15, null]}, "second": {"300 K": [0.38, 2.6, 18, null], "600 K": [2.5, 3.2, 16, null], "900 K": [6.6, 6.9, 15, null]}, "third": {"300 K": [0.058, 0.29, 2.1, null], "600 K": [0.65, 0.54, 2.1, null], "900 K": [1.9, 1.8, 2.4, null]}}, "undoped_seebeck_coefficient_microvolt_per_K": {"300 K": 32, "600 K": 40, "900 K": 33}, "undoped_seebeck_coefficient_with_scattering_by_density_of_states_microvolt_per_K": {"300 K": -154, "600 K": -95, "900 K": -82}, "undoped_seebeck_coefficient_by_axis_microvolt_per_K": {"best conducting": {"300 K": 9, "600 K": 7, "900 K": 9}, "second": {"300 K": -11, "600 K": 15, "900 K": 7}, "third": {"300 K": 283, "600 K": 247, "900 K": 202}}, "undoped_conductivity_over_relaxation_time_1e18_per_ohm_m_s": {"300 K": 0.17, "600 K": 1.9, "900 K": 5.1}, "undoped_conductivity_over_relaxation_time_by_axis_1e18_per_ohm_m_s": {"best conducting": {"300 K": 0.22, "600 K": 2.5, "900 K": 6.7}, "second": {"300 K": 0.22, "600 K": 2.5, "900 K": 6.6}, "third": {"300 K": 0.059, "600 K": 0.67, "900 K": 2.0}}, "undoped_carriers_of_each_sign_per_cm3": {"300 K": 4e+17, "600 K": 6.3e+18, "900 K": 2.2e+19}, "fermi_level_above_the_conduction_band_bottom_eV": {"300 K": [-0.01, 0.06, 0.2, null], "600 K": [-0.02, 0.02, 0.19, null], "900 K": [0.0, 0.02, 0.16, null]}, "conductivity_mass_in_electron_masses": {"300 K": [0.13, 0.15, 0.22, null], "600 K": [0.18, 0.19, 0.24, null], "900 K": [0.23, 0.23, 0.27, null]}, "seebeck_mass_in_electron_masses": {"300 K": [0.27, 0.32, 0.37, null], "600 K": [0.35, 0.36, 0.36, null], "900 K": [0.38, 0.38, 0.4, null]}, "highest_power_factor_over_relaxation_time_1e10_W_per_m_K2_s": {"300 K": null, "600 K": 19, "900 K": 33}, "doping_at_that_power_factor_per_cm3": {"300 K": null, "600 K": 7e+20, "900 K": 8e+20}, "seebeck_coefficient_at_that_power_factor_microvolt_per_K": {"300 K": null, "600 K": -66, "900 K": -84}, "with_a_coefficient_of_at_least_100_microvolt_per_K": {"highest_power_factor_over_relaxation_time_1e10_W_per_m_K2_s": {"300 K": 5.7, "600 K": 12, "900 K": 18}, "doping_at_that_power_factor_per_cm3": {"300 K": 3e+19, "600 K": 5e+19, "900 K": 2e+20}, "seebeck_coefficient_at_that_power_factor_microvolt_per_K": {"300 K": -116, "600 K": -129, "900 K": -100}}, "gap_of_these_bands_eV": 0.12}, "ground_state": {"method": "r²SCAN+rVV10", "program": "dft", "energy_above_hull_meV_per_atom": 0, "magnetic_order": "none"}, "notes_on_the_results": {"notes": ["The bands are r²SCAN's, corrected by a fit to HSE06's own levels at 36 k-points. Near the edges the fit misses a point that is left out of it by about 6 meV, on average.", "The bands have a gap of 0.12 eV, against a gap of 0.09 eV in r²SCAN with spin–orbit coupling. A narrow gap or an overlap can change much with the method, and these results with it. HSE06 was made self-consistent on a thin k-mesh, which can widen a narrow gap by about 0.05 eV.", "Within 0.3 eV of their bottom, the conduction bands have minima at a point near k = (0.33, 0, 0) (2 valleys). Here k is in the reciprocal axes of the conventional cell. Valleys with a barrier of under 15 meV between them count as one. Where two bands cross, the interpolation can make the crossing look like a valley.", "The sums count the calculated bands' states within 1.2 eV of the band edges, with BoltzTraP2's limit on the Fermi function's argument (fd._FD_XMAX) set to 60. For the second set, our script finds the mean squared velocity at each energy in bins of 0.005 meV, on up to eight randomly shifted k-meshes.", "BoltzTraP2 interpolated the bands from 2,604 k-points that symmetry leaves distinct, and misses further points near the edges by about 1 meV. The crystal's lattice planes lie up to 10.4 Å apart, so each k-point near a band edge was put on a line of 12 across the zone, at right angles to those planes. As a check, the sums were repeated with lines of half as many, and with a Fourier series that is smoother from one line to the next, and on a coarser mesh of the interpolated bands, each time with other random shifts. That changes the given tables of Seebeck coefficients and conductivities by 2% or less, with a coefficient's size taken as at least 86 μV/K and at most 500. Any that it changes by over 5%, or doesn't give, is null, as is an axis's coefficient wherever its conductivity is. So is any mass or power factor that rests on one, or itself changes by over 10%, or whose best doping isn't settled.", "The undoped crystal's own electrons and holes change the coefficient by 10 μV/K or more up to 10¹⁸ per cm³ at 300 K, up to 10¹⁹ at 600 K and up to 10²⁰ at 900 K, and the second set's often at heavier doping and lower temperature too. Those values, of which some even have their sign reversed, hang on the gap, and on giving electrons and holes the same relaxation time.", "The undoped values hang on the gap, and the coefficient above all on the assumption that electrons and holes have the same relaxation time. At 300, 600 and 900 K the two sets disagree even in its sign, so the bands alone don't settle it.", "A null Seebeck coefficient at one doping is where the Fermi level would lie over 0.5 eV beyond the gap, which wasn't calculated.", "The highest power factor is sought among the dopings of 10¹⁷ to 10²¹ per cm³ that give the coefficient the carriers' own sign, and leave the Fermi level within 0.5 eV of the gap. At 600 and 900 K it is still rising at one of those limits. At 600 and 900 K its coefficient is under 100 μV/K in size, so the carriers' own conduction of heat would leave a poor thermoelectric."]}, "run_times": {"this_property": ["r²SCAN single point, 2 runs (10 atoms): 8 s (36 k-points) and 26 s (135 k-points) on 4 vCPUs (AMD EPYC).", "r²SCAN single point with band energies (10 atoms, 80 k-points, bands at 130 k-points): 25 s on 16 vCPUs (AMD EPYC).", "r²SCAN single point with band energies, 2 runs (10 atoms, 80 k-points): 21 s (bands at 15 k-points) and 23 s (bands at 5 k-points) on 4 vCPUs (AMD EPYC).", "r²SCAN+SOC single point with band energies, 33 runs (10 atoms, 60 k-points): from 24 s (bands at 14 k-points) to 4.7 min (bands at 93 k-points) on 16 vCPUs, summing to 51 min.", "Gaussian-process model of a hybrid's correction to the bands, 3 runs: 5 to 8 s each on 4 vCPUs (AMD EPYC), summing to 21 s.", "HSE06+SOC single point with band energies, 3 runs (10 atoms, 15 k-points, light settings): from 2.4 min (bands at 9 k-points) to 3.2 min (bands at 12 k-points) on 32 vCPUs (AMD EPYC), summing to 8.5 min.", "BoltzTraP2, band interpolation and Boltzmann transport, 3 runs (10 atoms, 18 bands): from 2.5 min (2,173 irreducible k-points) to 2.9 min (2,604 irreducible k-points) on 16 vCPUs, summing to 8.1 min.", "BoltzTraP2, band interpolation and Boltzmann transport (10 atoms, 18 bands, 2,604 irreducible k-points): 71 s on 4 vCPUs (AMD EPYC).", "BoltzTraP2, band interpolation and search for valleys (10 atoms, 18 bands, 673 irreducible k-points): 27 s on 4 vCPUs (AMD EPYC).", "Together these used 21 vCPU-hours."]}}